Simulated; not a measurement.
{"formula": "La7Rh4Ir", "space_group": "Cm", "property": "Mössbauer parameters", "of": {"nucleus": "193Ir"}, "method": {"name": "r²SCAN", "program": "dft", "known_error": "These runs use's own PAW data, which differ from the ground state's."}, "notes": ["Spin–orbit coupling is left out, which can move the gradients at and beside Ir. In our tests it moved some heavy elements' by next to nothing, and Bi's in Bi₂Se₃ by over half."], "values": {"sites": {"Ir": {"isomer_shift_mm_per_s": 3.63, "quadrupole_splitting_mm_per_s": 0.62, "Vzz_1e21_V_per_m2": 3.8, "asymmetry": 0.56, "Vzz_axis": "at 43° to its shortest bond (to La)"}}}, "structure": {"cell": {"a": 13.684, "b": 4.076, "c": 12.478, "beta": 106.05}, "sites": [["La", "2a", 0, 0, 0], ["La", "2a", 0.0857, 0, 0.5724], ["La", "2a", 0.3052, 0, 0.4259], ["La", "2a", 0.3876, 0, 0.7339], ["La", "2a", 0.5441, 0, 0.2873], ["La", "2a", 0.6985, 0, 0.8388], ["La", "2a", 0.7797, 0, 0.1484], ["Rh", "2a", 0.043, 0, 0.7863], ["Rh", "2a", 0.3469, 0, 0.9677], ["Rh", "2a", 0.7369, 0, 0.6], ["Rh", "2a", 0.9303, 0, 0.364], ["Ir", "2a", 0.1573, 0, 0.2117]], "relaxed_in": "r²SCAN", "starting_structure": "a calculated one from the Alexandria database"}, "ground_state": {"method": "r²SCAN", "program": "dft", "energy_above_hull_meV_per_atom": 24, "magnetic_order": "none"}, "notes_on_the_results": {"notes": ["The parameters are for atoms at rest. Velocities are for the γ ray of 73 keV. The splitting has the sign of eQVzz, for the ground level's tabulated quadrupole moment Q of +751 mb (Stone, IAEA, INDC(NDS)-0833, 2021).", "By Löwdin's projections in the DFT code, Ir's d orbitals hold 8.15 electrons, and dxy + dx²−y² − (dxz + dyz)/2 − dz² is +0.02, with z along the axis of Vzz. These counts move charge from anions to cations, so they compare only between sites with like neighbours, and to about 0.03 electron. A positive imbalance makes Vzz more positive, but uneven p orbitals, which aren't counted, often outweigh it.", "The isomer shift is against Ir metal, from the density at the nucleus by a straight line that is fitted to the measured shifts of 7 sites. So few sites make the known error itself unsure, and five of them are complex ions, which we calculated in salts of our own choice."]}, "run_times": {"this_property": ["r²SCAN single point with electric field gradients (12 atoms, 640 k-points): 96 s on 16 vCPUs (Intel Xeon).", "r²SCAN single point with electric field gradients on a coarser k-mesh as a check (12 atoms, 288 k-points): 4.4 min on 4 vCPUs (Intel Xeon).", "r²SCAN single point (12 atoms, 288 k-points): 59 s on 16 vCPUs (AMD EPYC).", "Together these used 59 vCPU-minutes."]}}